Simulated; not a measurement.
{"series": "Al(CH3CH(CH2)CH3)F* (CH3CH(CH2)CH3 is isobutyl, C4H9), on the clean faces of conductors", "what_changes": "the face", "about": "These values are gathered from the members' own records, and the series may have further members that aren't given here. A pair of members is compared in the methods that have both. The methods disagree on it if two put it in opposite orders, each by more than any stated margin, and it's otherwise too close to tell if one is within that margin. Signs are counted likewise. A percentage is null where the mean size is within the margin. Agreement between methods doesn't show that they're right.", "quantities": [{"quantity": "the energy of Al(solid) + 4 CH4(g) + HF(g) → Al(CH3CH(CH2)CH3)F* + 4 H2(g), in eV", "methods_and_checks": ["Plane-wave PAW DFT. rev-vdW-DF2 made the structures and vibrations, from starts that learned potentials proposed, and r²SCAN+rVV10, optB88-vdW and RPBE are single points on those structures. optB88-vdW is close kin to rev-vdW-DF2, so their agreement shows little, and RPBE has no dispersion, so it binds large fragments too weakly. A star marks what is adsorbed. Each fragment is alone in its cell on a clean face, where a film that grows is crowded and rough. Energies are electronic, with no zero-point energy unless they say so. Against 9 binding energies of H, O and small molecules on Ru, Rh and Ir, derived from measurements, the mean absolute error was 0.33 eV (29% of the mean size) in rev-vdW-DF2, 0.49 (43%) in r²SCAN+rVV10, 0.33 (29%) in optB88-vdW and 0.29 (25%) in RPBE. In rev-vdW-DF2, all of them were too strong. RPBE's error is mostly that of NH₃ and two alkanes, which it binds too weakly or not at all. In rev-vdW-DF2, 7 differences between them of over 0.2 eV (0.61 on average) were 25% off, and 100% had the right sign. So rev-vdW-DF2 missed our pass mark (0.2 eV and 25%, with differences under 50% off and 85% right in sign). Trends between faces are barely tested. No measured case had a halogen, a precursor or a large ligand, or was on Mo or a compound. In all 26 whole reactions that were checked against tabulated enthalpies (of metal halides, carbonyls and RuO₄), all four methods put the way from the gaseous precursor to the film too far uphill, by a mean 1.6 to 1.9 eV a molecule (47% to 57% of the mean size). Their spread doesn't show this error, and how it's shared among the steps is unknown."], "members": [{"member": "Al₃Ta(110)", "rev-vdW-DF2": 0.04, "r²SCAN+rVV10": 0.2, "optB88-vdW": -0.17, "RPBE": 1.4}, {"member": "Al₃Ti(110)", "rev-vdW-DF2": -0.16, "r²SCAN+rVV10": 0.01, "optB88-vdW": -0.37, "RPBE": 1.18}, {"member": "CoAl(110)", "rev-vdW-DF2": -0.53, "r²SCAN+rVV10": -0.33, "optB88-vdW": -0.78, "RPBE": 0.88}, {"member": "D0₂₃-ZrAl₃(110)", "rev-vdW-DF2": -0.14, "r²SCAN+rVV10": 0.06, "optB88-vdW": -0.36, "RPBE": 1.2}, {"member": "IrAl(110)", "rev-vdW-DF2": -0.97, "r²SCAN+rVV10": -0.89, "optB88-vdW": -1.23, "RPBE": 0.47}, {"member": "NiAl(100)", "rev-vdW-DF2": -0.51, "r²SCAN+rVV10": -0.36, "optB88-vdW": -0.8, "RPBE": 0.74}, {"member": "NiAl(110)", "rev-vdW-DF2": -0.29, "r²SCAN+rVV10": -0.19, "optB88-vdW": -0.53, "RPBE": 1.11}, {"member": "Ni₂Al₃(10-11)", "rev-vdW-DF2": -0.09, "r²SCAN+rVV10": 0.06, "optB88-vdW": -0.37, "RPBE": 1.18}, {"member": "RhAl(110)", "rev-vdW-DF2": -0.67, "r²SCAN+rVV10": -0.53, "optB88-vdW": -0.93, "RPBE": 0.77}, {"member": "RuAl(100)", "rev-vdW-DF2": 0.17, "r²SCAN+rVV10": 0.39, "optB88-vdW": -0.12, "RPBE": 1.52}, {"member": "RuAl(110)", "rev-vdW-DF2": -0.6, "r²SCAN+rVV10": -0.59, "optB88-vdW": -0.76, "RPBE": 1.08}, {"member": "γ-TiAl(110)", "rev-vdW-DF2": -0.27, "r²SCAN+rVV10": -0.13, "optB88-vdW": -0.49, "RPBE": 1.04}], "agreement": {"margin": 0.05, "all methods but RPBE": {"on_each_member's_sign": {"agree": 7, "disagree": 4, "too_close_to_tell": 1}, "on_each_pair's_order": {"agree": 57, "disagree": 1, "too_close_to_tell": 8}}, "all methods": {"on_each_member's_sign": {"agree": 0, "disagree": 12}, "on_each_pair's_order": {"agree": 54, "disagree": 4, "too_close_to_tell": 8}}, "r²SCAN+rVV10 against rev-vdW-DF2": {"on_each_member's_sign": {"agree": 8, "disagree": 2, "too_close_to_tell": 2}, "on_each_pair's_order": {"agree": 60, "disagree": 1, "too_close_to_tell": 5}, "mean_difference": 0.143, "mean_absolute_difference_as_percent_of_the_mean_size": 38.7, "mean_absolute_difference_in_changes_between_members_as_percent_of_their_mean_size": 16.8}, "optB88-vdW against rev-vdW-DF2": {"on_each_member's_sign": {"agree": 10, "disagree": 1, "too_close_to_tell": 1}, "on_each_pair's_order": {"agree": 58, "disagree": 0, "too_close_to_tell": 8}, "mean_difference": -0.241, "mean_absolute_difference_as_percent_of_the_mean_size": 65.1, "mean_absolute_difference_in_changes_between_members_as_percent_of_their_mean_size": 11.6}, "RPBE against rev-vdW-DF2": {"on_each_member's_sign": {"agree": 1, "disagree": 10, "too_close_to_tell": 1}, "on_each_pair's_order": {"agree": 56, "disagree": 2, "too_close_to_tell": 8}, "mean_difference": 1.38, "mean_absolute_difference_as_percent_of_the_mean_size": 373.6, "mean_absolute_difference_in_changes_between_members_as_percent_of_their_mean_size": 30.2}}}]}